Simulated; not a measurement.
{"formula": "Bi4As3", "space_group": "R-3m", "property": "optical response and colour of a metal", "method": {"name": "r²SCAN+rVV10", "program": "dft", "known_error": "In our tests on 21 metals, its reflectance near 633 nm missed the measured one by 4 percentage points in the median, but by 19 to 28 in copper, TiN and AuAl₂, and in an earlier test by 38 in VN."}, "notes": ["The spectrum is that of independent particles, without local fields or spin–orbit coupling. The free electrons' damping isn't calculated, but taken as 0.1 eV. The transitions between bands are smeared by 0.1 eV, and their lifetimes, which would smooth peaks and dips, are left out.", "A reflectance is a flat surface's at normal incidence, and the colour is that of its mirror reflection in daylight. They and ε are means over polarisations. The film is free-standing and has that mean ε, and the sunlight is AM1.5G. The sphere is far smaller than the wavelength, and a value for a range is a mean over photon energy.", "Local fields would change ε most for light polarised perpendicular to its layers.", "The lowest plasmon is taken as the first energy at which ε₁ rises through zero with an ε₂ under 2, or under 5 if that zero is sharp. The strongest peak of energy loss can lie far higher. Over 8 eV ε₁ often grazes zero, so the plasmon can be many eV wide, and another zero could have counted. Its energy hasn't been tested against measurement."], "structure": {"cell": {"a": 4.047, "c": 40.966}, "sites": [["Bi", "6c", 0, 0, 0.1341], ["Bi", "6c", 0, 0, 0.2891], ["As", "3a", 0, 0, 0], ["As", "6c", 0, 0, 0.4264]], "relaxed_in": "r²SCAN+rVV10", "starting_structure": "a calculated one from the Open Quantum Materials Database"}, "values": {"unscreened_plasma_energy_of_free_electrons_eV": 7.21, "least_unscreened_plasma_energy_over_polarisations_eV": 6.81, "polarisation_of_plasmon_and_onset": "along c", "lowest_plasmon_eV": 15.42, "interband_onset_eV": null, "reflectance_percent": {"450 nm": 86, "550 nm": 86, "633 nm": 86, "650 nm": 86}, "permittivity_at_633_nm": {"ε1": -38, "ε2": 22}, "interband_ε2": {"0.5 eV": 203, "0.75 eV": 115, "1 eV": 59, "1.25 eV": 61, "1.5 eV": 46, "2 eV": 20, "3 eV": 5.4, "5 eV": 2.1}, "plasmonic_quality_−ε1/ε2_at_633_nm": 1.7, "colour_CIELAB": {"L*": 94, "a*": 0, "b*": 0, "C*": 0}, "sunlight_absorbed_by_an_opaque_piece_percent": 14, "daylight_through_a_10_nm_film_percent": 14, "width_of_hyperbolic_range_eV": 0.0, "absorption_of_a_small_sphere_in_water_um2_per_um3": {"400 to 700 nm": 5.3, "700 to 1350 nm": 1.4}, "mean_interband_ε2_from_800_to_2500_nm": 90}, "ground_state": {"method": "r²SCAN+rVV10", "program": "dft", "energy_above_hull_meV_per_atom": 112, "magnetic_order": "none"}, "notes_on_the_results": {"notes": ["The free electrons' plasma energy is 7.21 eV (6.8 across c and 7.9 along c). The plasmon is given for light polarised along c, where the crystal conducts best. With the transitions between bands, the lowest plasmon lies at 15.42 eV, where that polarisation's ε₁ rises through zero and ε₂, with the free electrons' part, is 0.40.", "Up to 8 eV, the mean ε₂ of the transitions between bands has a local peak of 4.7 at 7.3 eV. For light polarised along c, the ε₂ of the transitions between bands is already over 1 at 0.3 eV, the lowest energy that is looked at, so no onset is given. A clear window, in which it stays under 1 just above the plasmon, is looked for only where the plasmon lies under 5 eV.", "At 633 nm, depending on the polarisation, it reflects 85% across c and 87% along c, a contrast of 2 points.", "The absorption of a small sphere of it in water has no strong, clear peak between 0.5 and 5 eV, but rises to 181 μm² per μm³ by 5 eV. The sphere's plasmon needs ε₁ near −3.5 and a small ε₂.", "From 5.85 eV to 6.05 eV, ε₁ is negative for one polarisation and positive for another. But to count as hyperbolic it has to be larger in size than ε₂ in both, and no such range is 0.05 eV wide. Within that stretch it comes nearest at 5.96 eV, where ε is 0.28 + 4.1i across c and −2.1 + 1.5i along c."]}, "run_times": {"this_property": ["r²SCAN+rVV10 single point with independent-particle optics (7 atoms, 392 k-points, 108 bands, k·p interpolation between the k-points): 1.9 min on 4 vCPUs (Intel Xeon)."]}}